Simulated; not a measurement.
{"material": "Os(0001) on Zr-ended ZrB₂(0001) (aluminium diboride structure)", "family": "metal films on borides", "design": {"metal": "Os(0001)", "substrate": "ZrB2(0001):Zr"}, "interface": "Os(0001) on Zr-ended ZrB₂(0001) (aluminium diboride structure)", "metal_structure": "hcp", "model": "A clean film on a clean face, at 0 K. It is strained to a common cell with at least six of its atoms to a layer, and never to a smaller one or a multiple of that, even where the two lattices match, so it usually meets the face at many different sites. The work of adhesion is the work to part them, or twice the metal's surface energy if that is less. The contact angle follows from it by the Young–Dupré equation.", "method": "r²SCAN+rVV10 with PAW at 450 eV, in the DFT code. The learned potential PET-MAD searched for the face's reconstruction and the film's placing, and DFT relaxed the lowest that it found, with the ceramic's lower half held and the film's outer layers rigid. There is no dipole correction. Each material's crystal and surface energy, and an insulator's band edges, were calculated once beforehand, and aren't among this design's timed runs.", "check_against_measurements": {"summary": "The work of adhesion was compared with published wetting, mostly read at second hand (Samsonov 1973, Passerone 2006 and 2007, and others). Nearly all is of liquid drops, whose works were divided by 0.78, the median ratio of the liquids' measured tensions to the calculated surface energies. On 18 pairs, changes were 1.21 J/m² off, against 1.36 for predicting none. All 18 were calculated to wet fully, though 13 were measured at over 90°, perhaps on oxidised faces. Each value is then twice the metal's surface energy, whatever the substrate. With one disputed pair, Cu on TiB₂, the method is no better than predicting no change. The height is unchecked. Those pairs are all on TiB₂, ZrB₂ and HfB₂, so the other borides are unchecked, as are films of Sb, Bi and compounds.", "properties": {"work of adhesion": {"bar": "missed, with an error in a change of 1.21 J/m² where at most 0.45 was allowed, and 55% of signs right where 80% were needed", "least_change_taken_as_resolved": "1.3 J/m²"}}}, "work_of_adhesion_J_per_m2": 5.6, "work_to_part_J_per_m2": 5.6, "work_to_part_before_sides_relax_J_per_m2": 5.83, "work_to_part_by_PET_MAD_J_per_m2": 4.95, "given_back_as_sides_relax_J_per_m2": {"film": 0.2, "ceramic": 0.04}, "contact_angle_degrees": 58, "metal_surface_energy_J_per_m2": 3.64, "ceramic_surface_energy_mean_of_both_faces_J_per_m2": 4.35, "first_layer_above_highest_ceramic_atom_angstrom": 2.46, "first_layer_to_nearest_ceramic_atom": {"Os–B": {"least_angstrom": 4.19, "mean_angstrom": 4.32, "film_atoms": 9, "film_atoms_near_the_least": 8, "near_means_within_angstrom": 0.35}, "Os–Zr": {"least_angstrom": 2.6, "mean_angstrom": 2.78, "film_atoms": 9, "film_atoms_near_the_least": 7, "near_means_within_angstrom": 0.35}}, "in_the_top_angstrom_of_a_cell_of_the_bare_face": "1 Zr", "area_angstrom2": 60.7, "film_principal_strains": [0.022, 0.022], "angle_as_laid_between_film_shortest_in_plane_bond_and_face_shortest_repeat_degrees": 19.1, "k_mesh": [4, 4, 1], "structure_relaxed_by_PET_MAD": {"cell_angstrom": [[-6.328, -5.48, 0.0], [1.582, -8.22, 0.0], [0.0, 0.0, 28.66]], "elements": ["B", "B", "B", "B", "B", "B", "B", "B", "B", "B", "B", "B", "B", "B", "Zr", "Zr", "Zr", "Zr", "Zr", "Zr", "Zr", "B", "B", "B", "B", "B", "B", "B", "B", "B", "B", "B", "B", "B", "B", "Zr", "Zr", "Zr", "Zr", "Zr", "Zr", "Zr", "B", "B", "B", "B", "B", "B", "B", "B", "B", "B", "B", "B", "B", "B", "Zr", "Zr", "Zr", "Zr", "Zr", "Zr", "Zr", "Os", "Os", "Os", "Os", "Os", "Os", "Os", "Os", "Os", "Os", "Os", "Os", "Os", "Os", "Os", "Os", "Os", "Os", "Os", "Os", "Os", "Os", "Os", "Os", "Os", "Os", "Os", "Os", "Os", "Os", "Os", "Os", "Os", "Os", "Os", "Os"], "positions_angstrom": [[-3.163, -9.134, 5.5], [-4.745, -6.394, 5.5], [-1.581, -6.393, 5.5], [-3.163, -3.653, 5.5], [0.001, -3.653, 5.5], [0.001, -9.134, 5.5], [-4.745, -11.874, 5.5], [-1.583, -10.046, 5.5], [-3.165, -7.306, 5.5], [-0.001, -7.306, 5.5], [-1.583, -4.566, 5.5], [-4.746, -10.046, 5.5], [-0.001, -1.826, 5.5], [-4.747, -4.566, 5.5], [-3.164, -10.96, 7.142], [-4.746, -8.22, 7.142], [-1.582, -8.22, 7.142], [-3.164, -5.48, 7.142], [0.0, -5.48, 7.142], [-1.582, -2.74, 7.142], [-4.746, -13.7, 7.142], [-3.164, -9.134, 8.954], [-4.746, -6.394, 8.954], [-1.582, -6.393, 8.954], [-3.164, -3.653, 8.954], [0.0, -3.653, 8.954], [0.0, -9.134, 8.954], [-4.746, -11.874, 8.954], [-1.582, -10.047, 8.954], [-3.164, -7.307, 8.954], [0.0, -7.307, 8.954], [-1.582, -4.567, 8.954], [-4.746, -10.047, 8.954], [0.0, -1.827, 8.954], [-4.746, -4.567, 8.954], [-3.164, -10.96, 10.732], [-4.745, -8.218, 10.731], [-1.583, -8.217, 10.731], [-3.164, -5.479, 10.738], [-0.002, -5.478, 10.732], [-1.584, -2.74, 10.731], [0.001, 0.001, 10.731], [-3.16, -9.131, 12.517], [-4.744, -6.401, 12.52], [-1.574, -6.385, 12.52], [-3.174, -3.649, 12.52], [-0.004, -3.646, 12.517], [-0.001, -9.131, 12.504], [-4.749, -11.877, 12.516], [-1.589, -10.048, 12.514], [-3.154, -7.307, 12.519], [0.001, -7.297, 12.516], [-1.583, -4.554, 12.519], [-4.747, -10.043, 12.505], [0.006, -1.827, 12.515], [-4.752, -4.571, 12.52], [-3.212, -10.962, 14.25], [-4.719, -8.25, 14.252], [-1.543, -8.221, 14.242], [-3.154, -5.48, 14.252], [0.02, -5.434, 14.252], [-1.6, -2.695, 14.243], [1.56, -8.251, 14.241], [-6.357, -14.59, 16.684], [-6.953, -11.943, 16.717], [-5.807, -17.436, 16.72], [-4.183, -12.686, 16.719], [-4.773, -10.024, 16.693], [-3.776, -15.406, 16.713], [-8.352, -16.417, 16.721], [-9.094, -13.642, 16.713], [-7.952, -19.15, 16.889], [-5.316, -15.816, 18.833], [-5.819, -13.071, 18.834], [-6.344, -10.357, 18.849], [-3.227, -13.969, 18.884], [-3.701, -11.211, 18.849], [-4.282, -8.494, 18.846], [-7.39, -17.614, 18.885], [-7.942, -14.874, 18.834], [-8.466, -12.178, 18.882], [-6.359, -14.586, 21.004], [-6.887, -11.846, 21.004], [-5.832, -17.326, 21.004], [-4.25, -12.76, 21.004], [-4.777, -10.019, 21.004], [-3.723, -15.5, 21.004], [-8.468, -16.413, 21.004], [-8.996, -13.673, 21.004], [-7.941, -19.153, 21.004], [-5.305, -15.804, 23.16], [-5.832, -13.064, 23.16], [-6.359, -10.324, 23.16], [-3.195, -13.977, 23.16], [-3.723, -11.237, 23.16], [-4.25, -8.497, 23.16], [-7.414, -17.631, 23.16], [-7.941, -14.891, 23.16], [-8.468, -12.151, 23.16]]}, "structure_relaxed_by_DFT": {"cell_angstrom": [[-6.328, -5.48, 0.0], [1.582, -8.22, 0.0], [0.0, 0.0, 28.66]], "elements": ["B", "B", "B", "B", "B", "B", "B", "B", "B", "B", "B", "B", "B", "B", "Zr", "Zr", "Zr", "Zr", "Zr", "Zr", "Zr", "B", "B", "B", "B", "B", "B", "B", "B", "B", "B", "B", "B", "B", "B", "Zr", "Zr", "Zr", "Zr", "Zr", "Zr", "Zr", "B", "B", "B", "B", "B", "B", "B", "B", "B", "B", "B", "B", "B", "B", "Zr", "Zr", "Zr", "Zr", "Zr", "Zr", "Zr", "Os", "Os", "Os", "Os", "Os", "Os", "Os", "Os", "Os", "Os", "Os", "Os", "Os", "Os", "Os", "Os", "Os", "Os", "Os", "Os", "Os", "Os", "Os", "Os", "Os", "Os", "Os", "Os", "Os", "Os", "Os", "Os", "Os", "Os", "Os", "Os"], "positions_angstrom": [[-3.163, -9.134, 5.5], [-4.745, -6.394, 5.5], [-1.581, -6.393, 5.5], [-3.163, -3.653, 5.5], [0.001, -3.653, 5.5], [0.001, -9.134, 5.5], [-4.745, -11.874, 5.5], [-1.583, -10.046, 5.5], [-3.165, -7.306, 5.5], [-0.001, -7.306, 5.5], [-1.583, -4.566, 5.5], [-4.746, -10.046, 5.5], [-0.001, -1.826, 5.5], [-4.747, -4.566, 5.5], [-3.164, -10.96, 7.142], [-4.746, -8.22, 7.142], [-1.582, -8.22, 7.142], [-3.164, -5.48, 7.142], [0.0, -5.48, 7.142], [-1.582, -2.74, 7.142], [-4.746, -13.7, 7.142], [-3.164, -9.134, 8.954], [-4.746, -6.394, 8.954], [-1.582, -6.393, 8.954], [-3.164, -3.653, 8.954], [0.0, -3.653, 8.954], [0.0, -9.134, 8.954], [-4.746, -11.874, 8.954], [-1.582, -10.047, 8.954], [-3.164, -7.307, 8.954], [0.0, -7.307, 8.954], [-1.582, -4.567, 8.954], [-4.746, -10.047, 8.954], [0.0, -1.827, 8.954], [-4.746, -4.567, 8.954], [-3.163, -10.96, 10.731], [-4.746, -8.22, 10.731], [-1.582, -8.219, 10.732], [-3.164, -5.48, 10.743], [0.0, -5.481, 10.731], [-1.582, -2.742, 10.732], [0.001, -0.0, 10.732], [-3.161, -9.135, 12.51], [-4.742, -6.399, 12.516], [-1.577, -6.39, 12.515], [-3.168, -3.653, 12.517], [-0.001, -3.65, 12.51], [0.0, -9.133, 12.493], [-4.747, -11.877, 12.508], [-1.587, -10.049, 12.508], [-3.158, -7.31, 12.513], [0.003, -7.303, 12.51], [-1.582, -4.562, 12.515], [-4.746, -10.047, 12.494], [0.004, -1.83, 12.507], [-4.747, -4.571, 12.515], [-3.211, -10.96, 14.248], [-4.727, -8.256, 14.248], [-1.549, -8.224, 14.238], [-3.154, -5.488, 14.253], [0.025, -5.444, 14.25], [-1.597, -2.703, 14.236], [1.565, -8.25, 14.234], [-6.361, -14.586, 16.691], [-6.953, -11.931, 16.699], [-5.826, -17.409, 16.7], [-4.202, -12.709, 16.695], [-4.777, -10.022, 16.684], [-3.774, -15.412, 16.693], [-8.364, -16.415, 16.701], [-9.071, -13.641, 16.693], [-7.955, -19.145, 16.853], [-5.315, -15.813, 18.826], [-5.828, -13.063, 18.825], [-6.351, -10.336, 18.838], [-3.218, -13.976, 18.865], [-3.723, -11.22, 18.837], [-4.273, -8.501, 18.835], [-7.411, -17.618, 18.866], [-7.952, -14.88, 18.826], [-8.47, -12.163, 18.864], [-6.364, -14.585, 20.941], [-6.892, -11.844, 20.941], [-5.837, -17.325, 20.941], [-4.255, -12.758, 20.941], [-4.782, -10.018, 20.941], [-3.728, -15.498, 20.941], [-8.474, -16.411, 20.941], [-9.001, -13.671, 20.941], [-7.946, -19.151, 20.941], [-5.31, -15.802, 23.097], [-5.837, -13.062, 23.097], [-6.364, -10.322, 23.097], [-3.2, -13.976, 23.097], [-3.728, -11.236, 23.097], [-4.255, -8.496, 23.097], [-7.419, -17.629, 23.097], [-7.946, -14.889, 23.097], [-8.474, -12.149, 23.097]]}, "run_times": ["search of a film's placings with PET-MAD (99 atoms): 43 s on 16 vCPUs (AMD EPYC).", "r²SCAN+rVV10 relaxation of a slab, 5 runs (36 to 99 atoms): 48 to 288 s each on 16 vCPUs (AMD EPYC, Intel Xeon)."]}